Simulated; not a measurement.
{"formula": "C10H18O3", "space_group": "P-1", "property": "band gap under pressure", "method": {"name": "r²SCAN+rVV10, from cells of slightly less and more volume with the shape and atoms relaxed, at 0 K", "program": "dft", "known_error": "In our tests of r²SCAN on nine mostly stiff crystals without moments, the gap's dE/d ln V was on average 1.0 eV from the measured one and its dE/dP 7 meV per GPa, though a soft crystal's error per GPa can be many times that."}, "notes": ["Its molecules, chains or layers are only weakly bound to one another, so the modulus, and any slope per GPa, is rough.", "The remaining notes are on the crystal's structure and ground state.", "In a crystal of molecules, the gap in r²SCAN+rVV10 was typically 35 to 45% narrower than by G₀W₀ in our tests."], "caution": "Some of these results are doubtful; see the notes after them.", "structure": {"cell": {"a": 5.62, "b": 6.119, "c": 15.518, "alpha": 88.33, "beta": 92.39, "gamma": 63.1}, "sites": [["C", "2i", 0.011, 0.293, 0.4166], ["C", "2i", 0.1954, 0.5861, 0.7381], ["C", "2i", 0.2361, 0.6164, 0.643], ["C", "2i", 0.2398, 0.8667, 0.0974], ["C", "2i", 0.2814, 0.4143, 0.9201], ["C", "2i", 0.3529, 0.7104, 0.2972], ["C", "2i", 0.4092, 0.0523, 0.8284], ["C", "2i", 0.4555, 0.3635, 0.6224], ["C", "2i", 0.4777, 0.4207, 0.7793], ["C", "2i", 0.4813, 0.2536, 0.8566], ["H", "2i", 0.0647, 0.4985, 0.7438], ["H", "2i", 0.0997, 0.7614, 0.7682], ["H", "2i", 0.1241, 0.2369, 0.5381], ["H", "2i", 0.0753, 0.4922, 0.8929], ["H", "2i", 0.0895, 0.9866, 0.1395], ["H", "2i", 0.1802, 0.7288, 0.0762], ["H", "2i", 0.2155, 0.1274, 0.7923], ["H", "2i", 0.2346, 0.9787, 0.0404], ["H", "2i", 0.2017, 0.6487, 0.3083], ["H", "2i", 0.3223, 0.7437, 0.6336], ["H", "2i", 0.2947, 0.3075, 0.9795], ["H", "2i", 0.3222, 0.5665, 0.9376], ["H", "2i", 0.2492, 0.9097, 0.2871], ["H", "2i", 0.3994, 0.9469, 0.8852], ["H", "2i", 0.4832, 0.0347, 0.6099], ["H", "2i", 0.4416, 0.0757, 0.2123], ["H", "2i", 0.4492, 0.6318, 0.4369], ["H", "2i", 0.5577, 0.5401, 0.8056], ["O", "2i", 0.0379, 0.7265, 0.5022], ["O", "2i", 0.2332, 0.2451, 0.3923], ["O", "2i", 0.3354, 0.1995, 0.6142]], "relaxed_in": "r²SCAN+rVV10", "starting_structure": "a measured one from the Crystallography Open Database"}, "values": {"gap_slope_with_pressure_meV_per_GPa": 17.1, "gap_slope_with_log_volume_eV": -0.21, "least_direct_gap_slope_with_log_volume_eV": -0.17, "hydrostatic_bulk_modulus_GPa": 12.4}, "ground_state": {"method": "r²SCAN+rVV10", "program": "dft", "energy_above_hull_meV_per_atom": 88, "band_gap_eV": 5.41, "magnetic_order": "none"}, "notes_on_the_results": {"notes": ["With 2% less and more volume (steps of 0.02 in ln V), and the shape and atoms relaxed, the pressure changes by +0.27 and −0.22 GPa, which is a bulk modulus of 12.4 GPa. Each 1% of volume changes a by 0.47%, b by 0.38% and c by 0.27%, and the angles too.", "The r²SCAN+rVV10 gap changes by +4 meV when squeezed and by −4 meV when stretched, so dE/d ln V is −0.21 eV and dE/dP is 17.1 meV per GPa.", "The least direct gap changes by +4 meV when squeezed and by −3 meV when stretched, so its dE/d ln V is −0.17 eV and its dE/dP is 13.8 meV per GPa.", "A slope of under 1 eV in the volume is within the method's error, so even its sign is unsure.", "The remaining notes are on the crystal's structure and ground state.", "Its volume ends 8% smaller than in the measured structure from which it began. The calculation leaves out thermal and zero-point expansion."]}, "run_times": {"this_property": ["r²SCAN+rVV10 relaxation in a fixed cell, 11 runs (62 atoms, 96 k-points): from 19 s (5 steps) to 3.4 min (9 steps) on 16 vCPUs, summing to 14 min.", "r²SCAN+rVV10 single point with band energies, 3 runs (62 atoms, 24 k-points): from 11 s (bands at 56 k-points) to 33 s (bands at 64 k-points) on 16 vCPUs, summing to 70 s.", "Together these used 4.0 vCPU-hours."]}}